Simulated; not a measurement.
{"formula": "KAgPuCl6", "space_group": "P-31c", "property": "orbital make-up of the electronic states", "method": {"name": "r²SCAN+U (U = 1 eV on Pu), with Löwdin's projections of the states", "program": "dft", "known_error": "We haven't tested it with a U on an f shell, and without a U another choice of orbitals often changes a share by 10 to 60% of itself, and typically moves a centre by 0.1 eV, or by 0.3 for an early metal's d and 0.7 for a metal's p."}, "notes": ["The DFT code projects the states on free atoms' orbitals, made orthogonal by Löwdin's method, and our own script averages over energy, so counts and shares are approximate.", "A shell's centre is the mean energy of the middle 80% of its filled states, over all its element's atoms, and its marks are the means around their 10% and 90% points. Its count includes its share of the bonds, so a formally empty shell has one too.", "Energies are from the valence-band top, and states are counted down to −12 eV, or −17 for K 3p, Pu 6d and Cl 3p. A shell may have gaps between its marks, so its centre is a mean and needn't be a level. Weight in a distant band can pull a mark far out, and the centre too.", "The U lowers the filled states of the shell that it acts on and raises the empty ones, so these figures depend on its size.", "In reality the 5f states of Pu are much changed by spin–orbit coupling and by correlation, which are left out, so their figures are only a rough guide.", "The shares of the highest filled and the lowest empty state are means over any states that are degenerate with them. Those within 0.3 eV can differ, since a flatter band nearby can outweigh that state.", "The rest of the states lies in shells that aren't named, such as most elements' outer s, or in no orbital, as between the atoms. Most metals' empty p shells aren't projected on, so their neighbours' counts and shares take in part of that weight.", "The d shell of Pu is wide enough to take in part of the neighbours' states, so its weight in the filled states can be too high.", "The remaining notes are on the crystal's structure and ground state.", "r²SCAN+U can choose the wrong magnetic order, or give one to a crystal that really has none."], "caution": "The crystal's structure or ground state is in some doubt; see the notes after the results.", "structure": {"cell": {"a": 6.904, "c": 13.748}, "sites": [["K", "2b", 0, 0, 0], ["Ag", "2c", "1/3", "2/3", 0.25], ["Pu", "2d", "2/3", "1/3", 0.25], ["Cl", "12i", 0.0153, 0.3661, 0.6401]], "relaxed_in": "r²SCAN+U (U = 1 eV on Pu)", "starting_structure": "a calculated one from the Alexandria database"}, "values": {"filled_shells": {"K 3p": {"electrons_per_atom": 6.0, "centre_eV": -12.24, "lower_mark_eV": -12.3, "upper_mark_eV": -12.2}, "Ag 4d": {"electrons_per_atom": 9.9, "centre_eV": -1.45, "lower_mark_eV": -3.1, "upper_mark_eV": -0.1}, "Pu 6d": {"electrons_per_atom": 2.2, "centre_eV": null, "lower_mark_eV": null, "upper_mark_eV": -2.3}, "Pu 5f": {"electrons_per_atom": 4.8, "centre_eV": -2.37, "lower_mark_eV": -3.1, "upper_mark_eV": -1.2}, "Cl 3p": {"electrons_per_atom": 5.4, "centre_eV": -2.36, "lower_mark_eV": -3.4, "upper_mark_eV": -1.0}}, "shares_within_0.3_eV_of_the_valence_band_top_percent": {"Ag 4d": 52, "Cl 3p": 44, "Pu 5f": 2, "Pu 6d": 1, "the rest": 1}, "shares_within_0.3_eV_of_the_conduction_band_bottom_percent": {"Pu 5f": 84, "Cl 3p": 14, "Ag 4d": 1, "the rest": 2}, "shares_of_the_highest_filled_state_percent": {"Ag 4d": 50, "Cl 3p": 47, "Pu 5f": 1, "the rest": 1}, "shares_of_the_lowest_empty_state_percent": {"Pu 5f": 92, "Cl 3p": 6, "the rest": 2}, "other_spins_edge_below_the_valence_band_top_eV": 0.09, "other_spins_edge_above_the_conduction_band_bottom_eV": 1.11, "top_and_bottom_have_opposite_spins": false}, "ground_state": {"method": "r²SCAN+U", "program": "dft", "energy_above_hull_meV_per_atom": 9, "magnetic_order": "ferromagnetic", "kind_of_order_is_decided_in_this_method": false}, "notes_on_the_results": {"notes": ["Part of Pu 6d lies far down, among the s bands, which pull its lower mark down to −14.6 eV, and can pull its centre too, which comes out at −5.65 eV, so neither is given as a value.", "The highest energy at which K 3p holds most of the states is −12.16 eV, and the next band begins 8.40 eV above that.", "The remaining notes are on the crystal's structure and ground state.", "The ground state's moments on plutonium are the spins alone, without the orbital moments that spin–orbit coupling brings. The real moments on plutonium, and their order, may be quite different, or they may vanish.", "The magnetic order is undecided, since the lowest states are too close to rank with confidence.", "An order of the f orbitals strains the crystal by up to 1.3% and shifts atoms by up to 0.05 Å, which is averaged out in the structure that is given.", "The electrons with a U may settle in several states, and this is the lowest that a search found in this cell. An order of f orbitals can distort a crystal far more here than it really does."]}, "run_times": {"this_property": ["r²SCAN+U single point with density of states (18 atoms, 75 k-points, 324-point k-mesh for the density of states, spin-polarised): 68 s on 16 vCPUs (AMD EPYC)."]}}